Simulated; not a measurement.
{"step": "MoO2* → MoO* + O*", "face": "Mo(321)", "about": "Part of a network of reactions for the thermal atomic layer deposition of Mo on itself. The slab was cut from the crystal at rev-vdW-DF2's lattice (a = 3.149 Å), and is 8.2 Å thick, with its lowest 45% of atoms held. It has narrow (110) terraces, between close-packed steps. In rev-vdW-DF2's tests of this slab with Cl, CO and an adatom, a finer k-mesh than the energies' moved an energy of adsorption by up to 0.02 eV (0.9%), a wider cell (where the site was the same) by 0.010 eV (0.5%), and more held layers by 0.007 eV (0.4%), where the percentages are of those energies' mean size.", "method": "Plane-wave PAW DFT in our DFT code. rev-vdW-DF2 made the structures and vibrations, from starts that learned potentials proposed, and r²SCAN+rVV10, optB88-vdW and RPBE are single points on those structures. optB88-vdW is close kin to rev-vdW-DF2, so their agreement shows little, and RPBE has no dispersion, so it binds large fragments too weakly. A star marks what is adsorbed. Each fragment is alone in its cell on a clean face, where a film that grows is crowded and rough. Energies are electronic, with no zero-point energy unless they say so. The slab is Mo66, with its lowest 30 atoms held, in a cell of 1.11 nm² by 22.5 Å, with a dipole correction. Its k-mesh is 2×2 shifted for structures and 3×3 for energies, which are extrapolated from a Gaussian smearing of 0.2 eV. Each energy had a search for lower electronic states. rev-vdW-DF2's also tested for a magnet, and the other methods have spin only where it found one. Wavenumbers are with the slab held still, so by the reduced mass the stretch of a bond to one of its atoms is too low, by up to about half where that atom is much the lighter. Reactants and products are each at their lowest found, and apart, from runs that aren't among those timed here. Atoms count as bonded within 1.22 times the sum of their covalent radii plus 0.1 Å, and hollows of different stacking aren't told apart.", "search": "The learned potential PET-MAD began 18 scans and 40 guesses with the bonds half made, and refined the lowest, which it also tried at 24 other places. Another learned potential climbed from 32 copies of the lowest tops. DFT tried 3 of the lowest paths, and a lower one may exist. Moves between sites and conformers are taken to be faster than the step. One calculator jumped between all these structures, which is the likely cause of any warning on its trajectory's energy.", "known_errors": ["Against 15 barriers of small molecules on Ru, Rh, Ir and NiAl, derived from measurements (three are those of functionals that match molecular beams, one of them RPBE), the mean absolute error was 0.41 eV (46% of the mean size) in rev-vdW-DF2, 0.50 (55%) in r²SCAN+rVV10, 0.35 (39%) in optB88-vdW and 0.16 (18%) in RPBE. On average rev-vdW-DF2 put the 7 from the gas 0.56 eV (77%) too low, the 5 splittings on the surface 0.29 eV (31%) too low and the 3 recombinations 0.28 eV (22%) too high. In rev-vdW-DF2, 29 differences between them of over 0.2 eV (0.87 on average) were 58% off, and 86% had the right sign. So rev-vdW-DF2 missed our pass mark (0.2 eV and 25%, with differences under 50% off and 85% right in sign). RPBE met it. Trends between faces are barely tested. No measured case had a halogen, a precursor or a large ligand, or was on Mo or a silicide.", "In all 26 whole reactions that were checked against tabulated enthalpies (of metal halides, carbonyls and RuO₄), all four methods put the way from the gaseous precursor to the film too far uphill, by a mean 1.6 to 1.9 eV a molecule (47% to 57% of the mean size). Their spread doesn't show this error, and how it's shared among the steps is unknown.", "A random 162 steps were searched again on PET-MAD alone, about three times as hard and from another seed. In rev-vdW-DF2 its top was over 0.1 eV lower (about 14% of a typical barrier) in 24, and that much higher in 11. Only 10 of the lower ones were converged saddles that lead to the products, and those were at most 0.5 eV lower.", "As a test of the program alone, VASP made r²SCAN+rVV10 single points on the same structures for 1099 steps of smaller fragments without spin. Its barriers differed from our DFT code's by a mean 0.004 eV (0.6% of their mean size), and by at most 0.03."], "outcome": "The top is a saddle that was converged on DFT's forces, with a negative curvature along its mode. DFT relaxations from its two sides gave the structures before and after it. Those could stop at 0.05 eV/Å, so either may be a shelf and no true minimum.", "top_above_the_reactants_eV": {"rev-vdW-DF2": 0.96, "r²SCAN+rVV10": 0.96, "optB88-vdW": 0.91, "RPBE": 0.9, "range": "0.06 eV, 6% of their mean size (0.05 eV without RPBE)"}, "reaction_energy_eV": {"rev-vdW-DF2": 0.12, "r²SCAN+rVV10": 0.07, "optB88-vdW": 0.12, "RPBE": 0.03, "range": "0.09 eV, of values near zero (0.05 eV without RPBE)", "signs": "too near zero to tell"}, "rates": {"about": "By transition-state theory, at kT/h over the highest in free energy of the top and the two sides, with no tunnelling, diffusion or count of equivalent paths. Where two fragments meet, a constant is per site, and is to be multiplied by both coverages. The adsorbate's atoms vibrate harmonically on a rigid slab, with imaginary modes and those under 50 cm⁻¹ raised to that, which understates the entropy of what is loosely bound.", "°C": [200, 300, 400], "forward": {"rev-vdW-DF2_zero_point_change_to_the_top_eV": -0.03, "rev-vdW-DF2_prefactor_over_the_top_at_300_°C_per_s": "1.1e+13", "log10_rate_constant_per_s": {"rev-vdW-DF2": [3.1, 4.9, 6.2], "r²SCAN+rVV10": [3.2, 4.9, 6.2], "optB88-vdW": [3.6, 5.3, 6.5], "RPBE": [3.7, 5.4, 6.6], "range": [0.6, 0.5, 0.4], "range_without_RPBE": [0.5, 0.4, 0.3]}}, "backward": {"rev-vdW-DF2_zero_point_change_to_the_top_eV": -0.02, "rev-vdW-DF2_prefactor_over_the_top_at_300_°C_per_s": "6.8e+12", "log10_rate_constant_per_s": {"rev-vdW-DF2": [4.1, 5.7, 6.8], "r²SCAN+rVV10": [3.6, 5.2, 6.4], "optB88-vdW": [4.6, 6.1, 7.1], "RPBE": [3.7, 5.3, 6.5], "range": [1.0, 0.9, 0.7], "range_without_RPBE": [1.0, 0.9, 0.7]}}}, "in_rev-vdW-DF2": {"apart": {"MoO2*": "Mo to 6 Mo; O to 3 Mo; O to 2 Mo", "MoO*": "Mo to 6 Mo; O to 2 Mo", "O*": "O to 3 Mo"}, "along_the_path": {"before": {"eV_against_the_top_on_the_structures_mesh": -0.97, "parting_Mo1–O2_Å": 2.02, "bonded": "Mo to 6 Mo; O to 3 Mo; O to 2 Mo"}, "top": {"eV_against_the_top_on_the_structures_mesh": 0.0, "parting_Mo1–O2_Å": 2.34, "bonded": "Mo to 6 Mo; O to 3 Mo; O to 2 Mo"}, "after": {"eV_against_the_top_on_the_structures_mesh": -0.63, "parting_Mo1–O2_Å": 3.61, "bonded": "Mo to 6 Mo; O to 3 Mo; O to 2 Mo"}}, "at_the_top": {"bonds_to_the_slab_Å": {"Mo1–Mo(s)": [2.55, 2.57, 2.58, 3.18, 3.21, 3.35], "O2–Mo(s)": [2.07, 2.1, 2.5], "O3–Mo(s)": [2.05, 2.06]}, "own_bonds_Å": {"Mo1–O2": 2.34, "Mo1–O3": 2.05}, "bader_charge_e": -1.66, "bader_charges_e": {"Mo1": 0.57, "O2": -1.12, "O3": -1.12}, "work_function_eV": {"clean": 4.45, "with_it": 4.47}, "d_band_centre_of_the_bonded_atoms_when_clean_eV": -0.18, "largest_move_of_a_slab_atom_Å": 0.22, "wavenumbers_cm-1": "156i 101 134 208 305 320 386 432 464", "structure_Å": "Mo1 0.00 0.00 0.83; O2 0.97 2.11 1.04; O3 -1.34 -1.45 1.39; Mo(s) 1.03 -2.26 -1.42; Mo(s) -0.98 -0.34 -1.52; Mo(s) -0.15 2.07 -0.70; Mo(s) 2.01 0.06 -0.75; Mo(s) -0.92 -2.98 0.08; Mo(s) -2.90 -1.09 0.11; Mo(s) 0.90 4.42 0.06; Mo(s) 2.81 2.38 0.05"}}, "run_times": ["a search for a fragment's poses with the learned potential PET-MAD (69 atoms): 375 s on 16 vCPUs (AMD EPYC).", "a search for a step's saddles with the learned potential PET-MAD (69 atoms): 569 s on 16 vCPUs (AMD EPYC).", "rev-vdW-DF2 search for a saddle and its ends in our DFT code, with the learned potential PET-MAD choosing the steps (69 atoms): 1,364 s on 16 vCPUs (AMD EPYC).", "rev-vdW-DF2 relaxation of a slab in our DFT code (66 atoms): 29 s on 16 vCPUs (AMD EPYC).", "rev-vdW-DF2 single point on a slab in our DFT code, with a search for lower electronic states, 3 runs (66 to 69 atoms): 15 to 494 s each on 16 vCPUs (AMD EPYC).", "r²SCAN+rVV10 single point on a slab in our DFT code, with a search for lower electronic states, 2 runs (66 to 69 atoms): 109 to 185 s each on 16 vCPUs (AMD EPYC).", "optB88-vdW single point on a slab in our DFT code, with a search for lower electronic states, 2 runs (66 to 69 atoms): 31 to 66 s each on 16 vCPUs (AMD EPYC).", "RPBE single point on a slab in our DFT code, with a search for lower electronic states, 2 runs (66 to 69 atoms): 29 to 57 s each on 16 vCPUs (AMD EPYC).", "searches for saddles and their ends with a learned potential, and not DFT (69 atoms): 8 s on one shared H100.", "rev-vdW-DF2 force constants of an adsorbate by finite differences in our DFT code (69 atoms): 347 s on 16 vCPUs (AMD EPYC)."]}